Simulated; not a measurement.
{"fragment": "Al(CH3CH(CH2)CH3)(Me-amd)", "formula": "AlC8H18N2", "abbreviations": {"CH3CH(CH2)CH3": "isobutyl, C4H9", "Me-amd": "N,N'-dimethylacetamidinate, C4H9N2"}, "face": "CoAl(110)", "about": "Part of a network of reactions for the thermal atomic layer deposition of CoAl on itself. The slab was cut from the crystal at rev-vdW-DF2's lattice (a = 2.839 Å), and is 6.2 Å thick, with its lowest 50% of atoms held and Al and Co outermost. It's the face that NiAl and RhAl have lowest in rev-vdW-DF2, and its surface energy is 5% above that of CoAl's own lowest, (210), at the middle of the film's range of chemical potentials. In rev-vdW-DF2's tests of this slab with Cl, CO and an adatom, a finer k-mesh than the energies' moved an energy of adsorption by up to 0.02 eV (0.8%), a wider cell (where the site was the same) by 0.006 eV (0.3%), and more held layers by 0.04 eV (1.9%), where the percentages are of those energies' mean size. The clean slab has no moment in rev-vdW-DF2, but r²SCAN+rVV10 has a magnetic state that is 41 meV an atom lower, which isn't used.", "method": "Plane-wave PAW DFT. rev-vdW-DF2 made the structures and vibrations, from starts that learned potentials proposed, and r²SCAN+rVV10, optB88-vdW and RPBE are single points on those structures. optB88-vdW is close kin to rev-vdW-DF2, so their agreement shows little, and RPBE has no dispersion, so it binds large fragments too weakly. A star marks what is adsorbed. Each fragment is alone in its cell on a clean face, where a film that grows is crowded and rough. Energies are electronic, with no zero-point energy unless they say so. The slab is Al56Co56, with its lowest 56 atoms held, in a cell of 1.60 nm² by 25 Å, with a dipole correction. Its k-mesh is 2×2 shifted for structures and 2×2 shifted for energies, which are extrapolated from a Gaussian smearing of 0.2 eV. Each energy had a search for lower electronic states. rev-vdW-DF2's also tested for a magnet, and the other methods have spin only where it found one. Free molecules and solids were relaxed in rev-vdW-DF2 too, in cells and meshes of their own, and each method has one cutoff for them and the slab. Atoms count as bonded within 1.22 times the sum of their covalent radii plus 0.1 Å, and hollows of different stacking aren't told apart. Wavenumbers are with the slab held still, so by the reduced mass the stretch of a bond to one of its atoms is too low, by up to about half where that atom is much the lighter.", "search": "The learned potential PET-MAD relaxed 112 starts, which were made by docking it at random sites. It then tried 96 changes to the lowest. Another learned potential relaxed 144 more starts. DFT relaxed 4 of the proposed structures.", "known_errors": ["Against 9 binding energies of H, O and small molecules on Ru, Rh and Ir, derived from measurements, the mean absolute error was 0.33 eV (29% of the mean size) in rev-vdW-DF2, 0.49 (43%) in r²SCAN+rVV10, 0.33 (29%) in optB88-vdW and 0.29 (25%) in RPBE. In rev-vdW-DF2, all of them were too strong. RPBE's error is mostly that of NH₃ and two alkanes, which it binds too weakly or not at all. In rev-vdW-DF2, 7 differences between them of over 0.2 eV (0.61 on average) were 25% off, and 100% had the right sign. So rev-vdW-DF2 missed our pass mark (0.2 eV and 25%, with differences under 50% off and 85% right in sign). Trends between faces are barely tested. No measured case had a halogen, a precursor or a large ligand, or was on Mo or a compound.", "In all 26 whole reactions that were checked against tabulated enthalpies (of metal halides, carbonyls and RuO₄), all four methods put the way from the gaseous precursor to the film too far uphill, by a mean 1.6 to 1.9 eV a molecule (47% to 57% of the mean size). Their spread doesn't show this error, and how it's shared among the steps is unknown.", "A random 75 early fragments were searched again, about three times as hard and from another seed. In rev-vdW-DF2 that found a state over 0.1 eV lower (3% of a mean formation energy) in 6 of them, by at most 0.8 eV. The larger ones among them had had about 50 to 65 starts on PET-MAD, where later ones have 112."], "first_starts_that_became_something_else_on_PET-MAD": {"Al(Me-amd)* + CH3CH(CH2)CH3*": 2, "Al(CH3CH(CH2)CH3)(CH3CNCH3)(CH3N)*": 2}, "formation_energy_eV": {"reaction": "Al(solid) + 8 CH4(g) + 2 NH3(g) → Al(CH3CH(CH2)CH3)(Me-amd)* + 10 H2(g)", "rev-vdW-DF2": 3.81, "r²SCAN+rVV10": 4.49, "optB88-vdW": 3.51, "RPBE": 7.02, "range": "3.51 eV, 75% of their mean size (0.98 eV without RPBE)", "signs": "agree"}, "in_rev-vdW-DF2": {"bonded": "Al to 2 Al and 2 Co; N to 1 Co", "bonds_to_the_slab_Å": {"Al1–Co(s)": [2.34, 2.88], "Al1–Al(s)": [2.93, 3.06], "N19–Co(s)": [2.19]}, "own_bonds_Å": {"Al1–C2": 1.99, "C2–C5": 1.53, "C5–C7": 1.53, "C5–C11": 1.53, "Al1–N19": 2.02, "C15–N19": 1.47, "Al1–C20": 2.44, "N19–C20": 1.38, "C20–C21": 1.49, "Al1–N25": 2.01, "C20–N25": 1.32, "N25–C26": 1.45}, "bader_charge_e": 0.57, "bader_charges_e": {"Al1": 2.14, "C2": -0.64, "C5": 0.08, "C7": 0.03, "C11": 0.02, "C15": 0.31, "N19": -1.27, "C20": 0.94, "C21": -0.0, "N25": -1.37, "C26": 0.34}, "work_function_eV": {"clean": 5.01, "with_it": 4.18}, "d_band_centre_of_the_bonded_atoms_when_clean_eV": -0.72, "largest_move_of_a_slab_atom_Å": 0.23, "wavenumbers_cm-1": "14 29 55 63 70 80 89 104 119 131 134 156 170 192 234 237 261 264 268 274 323 332 343 373 410 427 532 559 590 626 650 783 800 895 926 931 936 987 996 1028 1036 1082 1098 1111 1135 1135 1151 1171 1182 1295 1302 1303 1342 1343 1360 1382 1388 1400 1408 1422 1423 1427 1435 1436 1439 1446 1448 1450 1539 2805 2879 2891 2905 2913 2922 2924 2936 2951 2961 2973 2980 2982 2990 2994 2999 3003 3039", "poses_and_their_eV_above_it_on_the_structures_mesh": [["Al to 2 Al and 2 Co; N to 1 Co", 0.0], ["Al to 1 Al and 1 Co; N to 1 Al", 0.04], ["Al to 2 Al and 1 Co; N to 1 Co; C to 1 Co; N to 1 Al", 0.05], ["Al to 2 Al and 2 Co; N to 1 Al and 1 Co", 0.11]], "structure_Å": "Al1 0.00 0.00 2.03; C2 0.21 1.29 3.53; H3 -0.58 2.06 3.41; H4 -0.01 0.78 4.48; C5 1.58 1.97 3.60; H6 1.83 2.38 2.60; C7 1.60 3.14 4.58; H8 2.58 3.64 4.59; H9 1.39 2.80 5.61; H10 0.84 3.89 4.31; C11 2.68 0.95 3.94; H12 2.48 0.48 4.91; H13 2.73 0.15 3.18; H14 3.67 1.42 3.98; C15 -2.96 -0.75 2.90; H16 -3.31 0.23 2.55; H17 -2.83 -0.68 3.99; H18 -3.75 -1.49 2.68; N19 -1.69 -1.07 2.23; C20 -0.96 -2.10 2.81; C21 -1.58 -3.26 3.50; H22 -1.00 -4.17 3.31; H23 -2.62 -3.43 3.17; H24 -1.59 -3.10 4.60; N25 0.33 -1.86 2.72; C26 1.35 -2.75 3.26; H27 1.17 -3.80 2.98; H28 1.39 -2.67 4.36; H29 2.32 -2.46 2.84; Al(s) -1.74 1.38 -0.07; Al(s) 0.62 -1.95 -0.06; Co(s) 0.57 0.52 -0.18; Co(s) -1.76 -1.12 0.04"}, "run_times": ["a search for a fragment's poses with the learned potential PET-MAD (141 atoms): 1,246 s on 16 vCPUs (AMD EPYC).", "relaxations with a learned potential, and not DFT (141 atoms): 34 s on one shared H100.", "rev-vdW-DF2 relaxation of a slab, 5 runs (112 to 141 atoms): 90 to 558 s each on 16 vCPUs (AMD EPYC).", "rev-vdW-DF2 single point on a slab, with a search for lower electronic states, 4 runs (112 to 141 atoms): 39 to 1,423 s each on 16 vCPUs (AMD EPYC).", "r²SCAN+rVV10 single point on a slab, with a search for lower electronic states, 2 runs (112 to 141 atoms): 212 to 229 s each on 16 vCPUs (AMD EPYC).", "optB88-vdW single point on a slab, with a search for lower electronic states, 2 runs (112 to 141 atoms): 59 to 103 s each on 16 vCPUs (AMD EPYC).", "RPBE single point on a slab, with a search for lower electronic states, 2 runs (112 to 141 atoms): 37 to 105 s each on 16 vCPUs (AMD EPYC, Intel Xeon).", "rev-vdW-DF2 force constants of an adsorbate by finite differences in the DFT code, 5 runs (141 atoms): 793 to 1,257 s each on 16 vCPUs (AMD EPYC, Intel Xeon)."]}